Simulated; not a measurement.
{"formula": "WCrB", "space_group": "Pmma", "property": "orbital make-up of the electronic states", "method": {"name": "r²SCAN, with Löwdin's projections of the states", "program": "our DFT code", "known_error": "In our tests on 61 crystals, our DFT code and VASP agreed within 0.05 eV on a centre and 1 point on a share nine times in ten, but another choice of orbitals often changes a share by 10 to 60% of itself, and typically moves a centre by 0.1 eV, or by 0.3 for an early metal's d and 0.7 for a metal's p."}, "notes": ["Our DFT code projects the states on free atoms' orbitals, made orthogonal by Löwdin's method, and our own script averages over energy, so counts and shares are approximate.", "A shell's centre is the mean energy of the middle 80% of its filled states, over all its element's atoms, and its marks are the means around their 10% and 90% points. Its count includes its share of the bonds, so a formally empty shell has one too.", "Energies are from the Fermi level, and states are counted down to −17 eV. A shell may have gaps between its marks, so its centre is a mean and needn't be a level. Weight in a distant band can pull a mark far out, and the centre too.", "Densities of states are of both spins, and are converged to about 5%, except beside narrow peaks and in dips. Those at the Fermi level are averaged over about 0.1 eV, so beside a steep edge they take in its tail.", "The rest of the states lies in shells that aren't named, such as most elements' outer s, or in no orbital, as between the atoms. Most metals' empty p shells aren't projected on, so their neighbours' counts and shares take in part of that weight.", "These states are calculated without spin–orbit coupling, which would split W 5d.", "The remaining notes are on the crystal's structure and ground state.", "r²SCAN puts the magnetic metals Cr, Fe and Co too low in energy beside many of their compounds, so one that has been made can seem unstable, most of all where that element is among its competing phases.", "r²SCAN can give a metal moments that are too large, or that the real one lacks, and can choose the wrong order."], "caution": "The crystal's structure or ground state is in some doubt; see the notes after the results.", "structure": {"cell": {"a": 10.388, "b": 3.05, "c": 6.081}, "sites": [["W", "2e", 0.25, 0, 0.1516], ["W", "4i", 0.048, 0, 0.7689], ["Cr", "2f", 0.25, 0.5, 0.8023], ["Cr", "4j", 0.1222, 0.5, 0.4298], ["B", "2e", 0.25, 0, 0.5554], ["B", "4j", 0.0888, 0.5, 0.0548]], "relaxed_in": "r²SCAN", "starting_structure": "a calculated one from the Alexandria database"}, "values": {"filled_shells": {"W 5d": {"electrons_per_atom": 4.8, "centre_eV": -3.72, "lower_mark_eV": -7.2, "upper_mark_eV": -1.4}, "Cr 3d": {"electrons_per_atom": 5.2, "centre_eV": -2.38, "lower_mark_eV": -5.4, "upper_mark_eV": -0.5}, "B 2p": {"electrons_per_atom": 2.6, "centre_eV": -4.65, "lower_mark_eV": -7.9, "upper_mark_eV": -2.1}}, "states_at_the_fermi_level_per_eV_per_atom": 0.39, "mean_states_per_eV_per_atom_in_ranges_from_the_fermi_level": {"−1.5 to 0 eV": 0.57, "−0.3 to 0 eV": 0.47, "0 to 0.3 eV": 0.39, "0 to 1.5 eV": 0.63}, "shares_at_the_fermi_level_percent": {"Cr 3d": 69, "W 5d": 23, "B 2p": 5, "the rest": 3}, "states_at_the_fermi_level_per_eV_per_atom_of_its_element": {"W 5d": 0.27, "Cr 3d": 0.81, "B 2p": 0.061}}, "ground_state": {"method": "r²SCAN", "program": "our DFT code", "energy_above_hull_meV_per_atom": 29, "magnetic_order": "ferromagnetic", "kind_of_order_is_decided_in_this_method": false}, "notes_on_the_results": {"notes": ["Within 1.5 eV of the Fermi level the density of states, per eV and atom and averaged over about 0.1 eV, is highest (1.11) at the upper end of that range. Within 1.5 eV of the Fermi level it is lowest (0.37) at +0.10 eV.", "The remaining notes are on the crystal's structure and ground state.", "Another structure of this formula, one from Alexandria in space group Pnma, lies 13 meV per atom below the crystal.", "The magnetic order is undecided, since the lowest states are too close to rank with confidence."]}, "run_times": {"this_property": ["Our DFT code, r²SCAN single point with density of states (18 atoms, 288 k-points, 1,617-point k-mesh for the density of states, spin-polarised): 3.3 min on 16 vCPUs (Intel Xeon)."]}}